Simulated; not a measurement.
{"formula": "SmMn6Ge6", "space_group": "P6/mmm", "property": "orbital make-up of the electronic states", "method": {"name": "r²SCAN, with Löwdin's projections of the states", "program": "our DFT code", "known_error": "In our tests on 61 crystals, our DFT code and VASP agreed within 0.05 eV on a centre and 1 point on a share nine times in ten, but another choice of orbitals often changes a share by 10 to 60% of itself, and typically moves a centre by 0.1 eV, or by 0.3 for an early metal's d and 0.7 for a metal's p."}, "notes": ["Our DFT code projects the states on free atoms' orbitals, made orthogonal by Löwdin's method, and our own script averages over energy, so counts and shares are approximate.", "A shell's centre is the mean energy of the middle 80% of its filled states, over all its element's atoms, and its marks are the means around their 10% and 90% points. Its count includes its share of the bonds, so a formally empty shell has one too.", "Energies are from the Fermi level, and states are counted down to −12 eV, or −17 for Sm 5d, Ge 4s and Ge 4p. A shell may have gaps between its marks, so its centre is a mean and needn't be a level. Weight in a distant band can pull a mark far out, and the centre too.", "Densities of states are of both spins, and are converged to about 5%, except beside narrow peaks and in dips. Those at the Fermi level are averaged over about 0.1 eV, so beside a steep edge they take in its tail.", "The rest of the states lies in shells that aren't named, such as most elements' outer s, or in no orbital, as between the atoms. Most metals' empty p shells aren't projected on, so their neighbours' counts and shares take in part of that weight.", "The d shell of Sm is wide enough to take in part of the neighbours' states, so its weight in the filled states and at the Fermi level can be too high.", "The remaining notes are on the crystal's structure and ground state.", "Sm is calculated as trivalent, with its 4f electrons held in the core, so their moment and levels are left out. Its PAW file is pslibrary's, regenerated with an added f projector that was set by agreement with VASP.", "r²SCAN can give a metal moments that are too large, or that the real one lacks, and can choose the wrong order."], "values": {"filled_shells": {"Sm 5d": {"electrons_per_atom": 2.6, "centre_eV": -3.1, "lower_mark_eV": -8.7, "upper_mark_eV": -0.6}, "Mn 3d": {"electrons_per_atom": 5.9, "centre_eV": -2.07, "lower_mark_eV": -4.2, "upper_mark_eV": -0.7}, "Ge 4s": {"electrons_per_atom": 1.4, "centre_eV": -8.9, "lower_mark_eV": -11.3, "upper_mark_eV": -4.5}, "Ge 4p": {"electrons_per_atom": 2.9, "centre_eV": -3.45, "lower_mark_eV": -7.3, "upper_mark_eV": -1.0}}, "states_at_the_fermi_level_per_eV_per_atom": 0.29, "mean_states_per_eV_per_atom_in_ranges_from_the_fermi_level": {"−1.5 to 0 eV": 0.92, "−0.3 to 0 eV": 0.38, "0 to 0.3 eV": 0.35, "0 to 1.5 eV": 0.5}, "shares_at_the_fermi_level_percent": {"Mn 3d": 69, "Ge 4p": 18, "Sm 5d": 7, "Ge 4s": 2, "the rest": 5}, "states_at_the_fermi_level_per_eV_per_atom_of_its_element": {"Sm 5d": 0.28, "Mn 3d": 0.44, "Ge 4s": 0.01, "Ge 4p": 0.11}}, "structure": {"cell": {"a": 5.208, "c": 8.175}, "sites": [["Sm", "1a", 0, 0, 0], ["Mn", "6i", 0.5, 0, 0.2525], ["Ge", "2c", "1/3", "2/3", 0], ["Ge", "2d", "1/3", "2/3", 0.5], ["Ge", "2e", 0, 0, 0.3463]], "relaxed_in": "r²SCAN", "starting_structure": "a calculated one from the Materials Project"}, "ground_state": {"method": "r²SCAN", "program": "our DFT code", "energy_above_hull_meV_per_atom": 65, "magnetic_order_without_4f_moments": "antiferromagnetic"}, "notes_on_the_results": {"notes": ["Within 1.5 eV of the Fermi level the density of states, per eV and atom and averaged over about 0.1 eV, is highest (1.42) at −0.85 eV. Within 1.5 eV of the Fermi level it is lowest (0.29) at the Fermi level."]}, "run_times": {"this_property": ["Our DFT code, r²SCAN single point with density of states (26 atoms, 192 k-points, 900-point k-mesh for the density of states, spin-polarised): 66 s on 16 vCPUs (AMD EPYC)."]}}